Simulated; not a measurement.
{"formula": "SrCeAlS4", "space_group": "P2_1/m", "property": "relaxed structure and formation energy", "method": {"name": "r²SCAN", "program": "dft", "known_error": "On compounds other than oxides and halides in our tests, it missed measured formation enthalpies by 0.06 eV per atom and volumes by 1.6% on average. Its competing phases and elements may have used any of our builds. Put on one zero, their energies agreed within 0.13 meV per atom in nine of ten, but about one magnetic run in fifty ended in another state."}, "notes": ["A learned potential took the relaxation's first steps, and DFT finished it. No distortion of lower symmetry was looked for, except any that an order of spins or orbitals brings, so the crystal may be unstable against one.", "The hull is built from a list of measured and predicted phases of these elements, in the same method. Most of those were relaxed by a learned potential and then loosely by DFT, which in a few left the potential's cell as it was.", "A label such as S1 counts that element's sites, in the structure's order.", "Our list of phases has no other structure of this formula, so none was compared.", "r²SCAN leaves the 4f electron of trivalent Ce at the Fermi level, which can make an insulator a metal. A partly filled 4f shell has several states in r²SCAN, and a calculation can end in one that is up to 0.1 eV per atom above the lowest.", "Its gap is called direct or indirect in the zone of the magnetic cell, which is twice as large as the crystal's primitive cell and folds its bands.", "r²SCAN can choose the wrong magnetic order, or give one to a crystal that really has none.", "The moment on Ce is the spin alone, without the orbital moment, which opposes the spin and is usually larger."], "caution": "Some of these results are doubtful; see the notes after them.", "values": {"formation_energy_eV_per_atom": -2.037, "energy_above_hull_meV_per_atom": 31, "cohesive_energy_eV_per_atom": 5.06, "band_gap_eV": 1.0, "gap_is_direct": true, "least_direct_gap_eV": 1.0, "density_g_per_cm3": 3.71, "volume_Å3_per_atom": 24.48, "magnetic_order": "antiferromagnetic", "kind_of_order_is_decided_in_this_method": true, "net_moment_μB_per_formula_unit": 0.0, "dimensions_of_bonding": 3, "is_polar": false, "nearest_neighbours_Å": {"Al–S": 2.22, "Ce–S": 2.86, "Sr–S": 2.96}, "neighbours": {"Sr": "8 S at 2.96 to 3.50 Å", "Ce": "8 S (6 at 2.86 to 2.98 and 2 at 3.56 Å) and 2 Al at 3.44 and 3.54 Å [1 more S at 4.13 Å]", "Al": "4 S (1 at 2.22 and 3 at 2.23 Å) [AlS₄ tetrahedron, angles 98 to 113°]", "S1": "1 Al at 2.23 Å, 3 Ce (1 at 2.87 and 2 at 3.56 Å) and 1 Sr at 2.98 Å", "S2": "1 Al at 2.22 Å, 1 Ce at 2.86 Å and 3 Sr (1 at 2.96 and 2 at 3.50 Å)", "S3": "1 Al at 2.23 Å, 2 Ce at 2.93 and 2.98 Å and 2 Sr at 3.11 and 3.17 Å"}, "shortest_distances_of_other_pairs_Å": {"Sr–Al": 3.75}, "lowest_mixture_of_other_formulas": [{"formula": "SrAl2S4", "space_group": "Fddd", "share_of_atoms": 0.5, "formation_energy_eV_per_atom": -1.702, "structure_is_from": "the Materials Project"}, {"formula": "Ce2S3", "space_group": "Pnma", "share_of_atoms": 0.357, "formation_energy_eV_per_atom": -2.422, "structure_is_from": "the Materials Project"}, {"formula": "SrS", "space_group": "Fm-3m", "share_of_atoms": 0.143, "formation_energy_eV_per_atom": -2.464, "structure_is_from": "the Materials Project"}], "energy_above_that_mixture_meV_per_atom": 31}, "structure": {"cell": {"a": 6.645, "b": 6.638, "c": 8.146, "beta": 107.46}, "sites": [["Sr", "2e", 0.2394, 0.25, 0.4351], ["Ce", "2e", 0.2756, 0.25, 0.9458], ["Al", "2e", 0.7334, 0.25, 0.809], ["S", "2e", 0.9261, 0.25, 0.0849], ["S", "2e", 0.9329, 0.25, 0.6342], ["S", "4f", 0.4974, 0.0038, 0.243]], "relaxed_in": "r²SCAN", "before_relaxation": {"source": "a calculated one from the Alexandria database", "space_group": "P2_1/m", "cell": {"a": 6.64, "b": 6.649, "c": 8.173, "beta": 107.42}, "sites": [["Sr", "2e", 0.2408, 0.25, 0.4354], ["Ce", "2e", 0.2787, 0.25, 0.9467], ["Al", "2e", 0.7361, 0.25, 0.8112], ["S", "2e", 0.9302, 0.25, 0.0866], ["S", "2e", 0.9353, 0.25, 0.6352], ["S", "4f", 0.4978, 0.0042, 0.2412]]}}, "notes_on_the_results": {"notes": ["Through its 8 S, Sr shares faces with 2 Ce, edges with 4 Sr, 2 Ce and 3 Al, and corners with 2 Sr, 4 Ce and 2 Al. Through its 8 S, Ce shares faces with 2 Sr, edges with 2 Sr, 4 Ce and 4 Al, and corners with 4 Sr and 2 Ce. Through its 4 S, Al shares edges with 3 Sr and 4 Ce, and corners with 2 Sr.", "The formation energy is relative to fcc Sr (ferromagnetic in r²SCAN, unlike the real metal; the moments lower that metal by about 8 meV per Sr atom), fcc Ce, fcc Al and orthorhombic S₈.", "Beside the open 4f shell of trivalent Ce, the gap in r²SCAN usually opens at the 4f levels, and one of this size was typically a third of HSE06's in our tests."]}, "run_times": {"relaxation_and_ground_state": ["The learned potential PET-MAD, first guess at the structure, which DFT may not use (14 atoms): 10 s on 4 vCPUs (AMD EPYC).", "r²SCAN single point (14 atoms, 30 k-points, spin-polarised): 77 s on 4 vCPUs (Intel Xeon).", "r²SCAN single point, 15 runs (spin-polarised): from 19 s (14 atoms, 72 k-points, light settings) to 2.6 min (28 atoms, 30 k-points, light settings) on 16 vCPUs (Intel Xeon), summing to 14 min.", "r²SCAN relaxation (14 atoms, 60 k-points, spin-polarised, 7 steps): 1.8 min on 16 vCPUs (Intel Xeon).", "r²SCAN single point (14 atoms, 60 k-points, light settings): 16 s on 4 vCPUs (Intel Xeon).", "r²SCAN single point, 3 runs (28 atoms, spin-polarised): from 34 s (36 k-points, light settings) to 38 s (63 k-points) on 16 vCPUs, summing to 1.8 min.", "r²SCAN single point with band energies, 2 runs (28 atoms, 63 k-points, spin-polarised): 2.3 min (bands at 67 k-points) and 2.4 min (bands at 103 k-points) on 16 vCPUs (Intel Xeon).", "Together these used 6.1 vCPU-hours."]}}